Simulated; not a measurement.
{"formula": "W6PCl17", "space_group": "C2", "property": "altermagnetism and spin splitting", "method": {"name": "r²SCAN+U+rVV10 (U = 3 eV on W)", "program": "dft", "known_error": "Its classing of a given order agreed with a second analysis for all 137 antiferromagnets in our tests, so it is as sure as the calculated order and structure."}, "notes": ["The values leave out spin–orbit coupling.", "The remaining notes are on the crystal's structure and ground state.", "The crystal's structure is within 0.1 Å of space group Imm2.", "The magnetic orders were compared without spin–orbit coupling, which is strong on W, and can change which is lowest.", "r²SCAN+U+rVV10 can choose the wrong magnetic order, or give one to a crystal that really has none.", "With a U, an order of the d orbitals can distort a crystal far more than it really does."], "caution": "The crystal's structure or ground state is in some doubt; see the notes after the results.", "structure": {"cell": {"a": 17.694, "b": 9.91, "c": 7.013, "beta": 113.08}, "sites": [["W", "4c", 0.0003, 0, 0.2308], ["W", "4c", 0.0871, 0.4127, 0.088], ["W", "4c", 0.1509, 0.1382, 0.1486], ["P", "2a", 0, 0.1921, 0], ["Cl", "2a", 0, 0.816, 0], ["Cl", "2b", 0, 0.1617, 0.5], ["Cl", "2b", 0, 0.8321, 0.5], ["Cl", "4c", 0.0005, 0.5162, 0.7531], ["Cl", "4c", 0.1477, 0.9683, 0.3961], ["Cl", "4c", 0.1479, 0.9699, 0.8978], ["Cl", "4c", 0.1682, 0.3054, 0.42], ["Cl", "4c", 0.1684, 0.3078, 0.9147], ["Cl", "4c", 0.1726, 0.6023, 0.1712], ["Cl", "4c", 0.2075, 0.6198, 0.7059]], "relaxed_in": "r²SCAN+U+rVV10 (U = 3 eV on W)", "starting_structure": "a calculated one from the Materials Project"}, "values": {"is_altermagnet": false, "largest_spin_moment_within_a_sphere_μB": 1.52}, "ground_state": {"method": "r²SCAN+U+rVV10", "program": "dft", "energy_above_hull_meV_per_atom": 137, "magnetic_order": "antiferromagnetic"}, "notes_on_the_results": {"notes": ["In the calculated order, spins are opposed in all of the W2–W2 pairs at 2.84 Å and in all of the W2–W3 pairs at 2.91 Å. An element's sites are numbered as they come in the structure. The real crystal's pattern can be another.", "It isn't an altermagnet, since a translation takes one spin's atoms to the other's, which makes the two spins' bands the same at every k-point. None of the orders that were searched is one.", "The remaining notes are on the crystal's structure and ground state.", "The crystal's relaxation began in space group Imm2 with 24 atoms in the primitive cell, and didn't keep that symmetry.", "The lowest calculated mixture of competing phases rests on the fitted energy of W, with which that metal's compounds are usually off by 0.1 eV for each of its atoms, and seldom by over 0.3. Alloys and other metal-rich compounds of W are left out in r²SCAN+U+rVV10, and one of them might lower the mixture.", "The gap in r²SCAN+U+rVV10 may be too narrow, but a U on Mo or W can also open a gap in a crystal that is really a metal.", "A U works against bonds between atoms of Mo or W, and favours moments in their place: in our tests with r²SCAN, it removed the pairs of MoO₂'s measured structure, and took the real La₂Mo₂O₇ from 9 to 67 meV per atom above the hull. Here such atoms have moments and lie near enough to bond, so those moments, the structure and any gap may be false, and the crystal may seem more stable than it is."]}}